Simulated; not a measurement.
{"material": "amorphous Zn₅₀Ge₂₅W₂₀Al₅ oxide", "nominal_atomic_percent": {"Al": 1.87, "Ge": 9.35, "O": 62.62, "W": 7.48, "Zn": 18.69}, "how_its_cells_were_made": "The learned potential PET-MAD-S 1.6 cooled 6 melts of about 101 atoms (starting temperature 3000 to 3400 K) at 66 to 75 K/ps, with its pressure corrected to DFT's, to 45% of their starting temperature, and then to 300 K in a few ps. VASP, in r²SCAN+rVV10 without spin, then relaxed each glass's atoms and volume at 0 K. Springs kept the hot anions from pairing. So fast a quench leaves more disorder than a real glass has, and the composition may really crystallise or unmix.", "cell": "Number 1 of 6. One cell's values scatter about the glass's.", "atoms_in_the_cell": {"Al": 2, "Ge": 9, "O": 60, "W": 7, "Zn": 18}, "structure": {"method": "A learned potential's quench, last relaxed in r²SCAN+rVV10 by our DFT code.", "cubic_cell_side_angstrom": 10.823, "positions_angstrom": {"Al": [[1.58, 8.54, 1.52], [0.82, 7.87, 4.3]], "Ge": [[7.12, 2.4, 6.38], [0.95, 2.33, 10.0], [9.52, 6.9, 6.33], [8.8, 0.71, 0.21], [2.47, 4.71, 8.76], [4.51, 10.39, 7.93], [8.4, 4.61, 4.45], [0.81, 10.24, 9.77], [4.61, 3.05, 8.08]], "O": [[9.45, 5.17, 5.82], [6.0, 7.12, 9.79], [2.17, 3.57, 10.19], [2.99, 9.52, 7.62], [4.95, 10.16, 9.56], [3.95, 5.4, 1.19], [0.97, 5.23, 7.99], [1.39, 9.98, 0.54], [5.2, 9.49, 6.55], [6.01, 9.41, 1.27], [9.39, 10.48, 1.49], [1.02, 9.16, 3.06], [0.48, 8.83, 8.84], [2.83, 3.18, 7.67], [0.42, 7.35, 1.05], [2.44, 6.18, 9.89], [7.89, 5.09, 9.81], [5.66, 2.58, 9.41], [10.09, 2.33, 5.96], [9.47, 4.53, 3.06], [6.29, 3.83, 2.42], [6.79, 5.92, 7.39], [4.28, 9.92, 3.58], [0.21, 7.62, 5.96], [1.75, 0.83, 9.21], [4.88, 1.52, 1.34], [6.91, 0.7, 6.18], [8.54, 6.6, 1.2], [10.05, 7.19, 3.5], [0.21, 4.82, 1.16], [5.0, 7.16, 5.69], [0.48, 1.8, 0.76], [2.9, 6.88, 7.35], [9.97, 0.11, 9.7], [7.33, 0.16, 10.3], [9.57, 10.42, 4.41], [2.5, 8.36, 5.01], [8.07, 2.7, 7.8], [0.23, 1.56, 3.49], [5.11, 1.73, 4.19], [8.21, 7.99, 5.97], [1.43, 4.02, 5.45], [7.74, 3.03, 4.85], [9.65, 10.67, 6.94], [5.44, 7.24, 3.03], [4.25, 1.22, 7.46], [6.91, 9.47, 4.12], [2.03, 3.65, 2.73], [4.11, 4.8, 4.42], [4.3, 4.79, 8.67], [9.38, 6.68, 8.08], [1.43, 0.45, 5.84], [10.79, 2.72, 8.62], [7.02, 5.66, 4.47], [5.63, 3.4, 6.63], [1.66, 6.31, 3.66], [3.31, 8.26, 1.42], [8.71, 2.43, 0.15], [7.43, 1.18, 2.56], [7.97, 8.42, 9.11]], "W": [[7.53, 6.52, 8.85], [10.66, 0.86, 5.14], [10.04, 6.25, 1.93], [2.33, 4.69, 4.11], [4.78, 8.76, 2.36], [3.6, 8.14, 6.36], [5.93, 2.1, 2.66]], "Zn": [[6.56, 9.13, 10.2], [9.48, 1.4, 8.05], [8.14, 9.96, 5.79], [10.78, 3.12, 2.13], [7.54, 3.19, 9.67], [8.16, 10.17, 2.9], [6.75, 7.61, 4.69], [5.15, 5.34, 2.64], [2.13, 5.05, 0.82], [1.17, 7.08, 8.58], [5.58, 5.25, 5.86], [5.55, 10.74, 4.93], [5.56, 0.97, 10.47], [2.25, 1.35, 7.29], [4.46, 6.09, 10.31], [9.44, 9.24, 8.27], [10.79, 3.99, 6.95], [0.39, 0.09, 2.12]]}}, "density": {"method": "The volume that VASP's r²SCAN+rVV10 gave after the learned potential's quench.", "known_error": "It was 4% from the measured density (root mean square) in 45 oxide glasses and dense films.", "g_per_cm3": 5.41}, "thermal_conductivity": {"method": "Calculated by the harmonic theory of Allen and Feldman, in r²SCAN+rVV10 without spin, by our plane-wave PAW DFT code. That relaxed the cell's atoms again at its volume, to 0.003 eV/Å, and found its force constants by perturbation theory, at 500 eV and Γ. They were interpolated to 4×4×4 wavevectors, with the long-ranged forces of the Born charges. A mode's diffusivity sums its couplings to the others by the heat flux, and we gave that sum's delta function a Gaussian's standard deviation of 1.1 meV, which is four spacings of the lower half of the modes. The modes have Bose–Einstein statistics, and the structure is frozen at every temperature. Anharmonicity, the long free paths of sound waves, any electrons' heat and a film's interfaces are left out.", "known_error": "It usually reads low, and it failed its check on films. For about 55 bulk oxide glasses at room temperature, it gave a median 0.8 of the measured value, and 0.65 to 1.1 for eight in ten. About a quarter of those were measured as diffusivities, which we multiplied by our own heat capacities. For 19 oxide and nitride films the median was 0.8 too, but that range was 0.5 to 1.6, and it predicted the changes between one laboratory's films no better than assuming none. In–Zn and In–Ga–Zn oxides read 0.45 to 0.75, and no oxide of Hf or Zr could be checked. Other temperatures are nearly unchecked, and the cold values can be much lower still, as Si₃N₄'s was at 100 K.", "at_300_k_w_per_m_k": 0.601, "along_x_y_and_z_at_300_k_w_per_m_k": [0.563, 0.656, 0.584], "by_temperature_w_per_m_k": {"100 K": 0.363, "150 K": 0.462, "200 K": 0.526, "250 K": 0.569, "300 K": 0.601, "400 K": 0.642, "500 K": 0.666, "600 K": 0.681}}, "dielectric_response": {"method": "Perturbation theory in r²SCAN+rVV10 by our DFT code, on a shifted 2×2×2 mesh, with the ions' part from the harmonic modes at Γ. One soft mode can dominate that part in a cell.", "known_error": "These weren't themselves checked against measurements. In 356 oxide cells both constants were a median 2% above those of a method in VASP, whose static constant erred by about 25% against measured oxides. That one was 1.6 to 1.8 times too high for five of nine films with much La or Zr, and only 0.4 to 0.6 of the four highest measured constants, those of Nb₂O₅, SrTa₂O₆, LaLuO₃ and a bismuth borate.", "electronic_dielectric_constant": 3.46, "static_dielectric_constant": 10.5, "mean_born_charges_e": {"Al": 3.18, "Ge": 3.41, "O": -1.8, "W": 4.31, "Zn": 2.28}}, "run_times": ["r²SCAN+rVV10 relaxation, perturbation theory with a field and Allen–Feldman sums in our DFT code (96 atoms): 598 s on 16 vCPUs (AMD EPYC)."]}